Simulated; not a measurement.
{"series": "Ni(tmeda)Cl* + Al(CH3)3Cl* → Ni(tmeda)(CH3)Cl* + Al(CH3)2Cl* (tmeda is tetramethylethylenediamine, C6H16N2), on the clean faces of conductors", "what_changes": "the face", "about": "These values are gathered from the members' own records, and the series may have further members that aren't given here. A pair of members is compared in the methods that have both. The methods disagree on it if two put it in opposite orders, each by more than any stated margin, and it's otherwise too close to tell if one is within that margin. Signs are counted likewise. A percentage is null where the mean size is within the margin. Agreement between methods doesn't show that they're right.", "quantities": [{"quantity": "the reaction's energy, in eV", "methods_and_checks": ["Plane-wave PAW DFT. rev-vdW-DF2 made the structures and vibrations, from starts that learned potentials proposed, and r²SCAN+rVV10, optB88-vdW and RPBE are single points on those structures. optB88-vdW is close kin to rev-vdW-DF2, so their agreement shows little, and RPBE has no dispersion, so it binds large fragments too weakly. A star marks what is adsorbed. Each fragment is alone in its cell on a clean face, where a film that grows is crowded and rough. Energies are electronic, with no zero-point energy unless they say so. Against 9 binding energies of H, O and small molecules on Ru, Rh and Ir, derived from measurements, the mean absolute error was 0.33 eV (29% of the mean size) in rev-vdW-DF2, 0.49 (43%) in r²SCAN+rVV10, 0.33 (29%) in optB88-vdW and 0.29 (25%) in RPBE. In rev-vdW-DF2, all of them were too strong. RPBE's error is mostly that of NH₃ and two alkanes, which it binds too weakly or not at all. In rev-vdW-DF2, 7 differences between them of over 0.2 eV (0.61 on average) were 25% off, and 100% had the right sign. So rev-vdW-DF2 missed our pass mark (0.2 eV and 25%, with differences under 50% off and 85% right in sign). Trends between faces are barely tested. No measured case had a halogen, a precursor or a large ligand, or was on Mo or a compound. In all 26 whole reactions that were checked against tabulated enthalpies (of metal halides, carbonyls and RuO₄), all four methods put the way from the gaseous precursor to the film too far uphill, by a mean 1.6 to 1.9 eV a molecule (47% to 57% of the mean size). Their spread doesn't show this error, and how it's shared among the steps is unknown."], "members": [{"member": "Ni(111)", "note": "Al(CH3)3Cl* is 0.83 eV higher in rev-vdW-DF2 in the lowest pose found with no bond past the usual limit. Al(CH3)2Cl* has a pose 0.14 eV lower in rev-vdW-DF2 that counts as broken, though its Al–C distance is only 2.81 Å, so its energy depends on where a bond is taken to end.", "rev-vdW-DF2": 0.58, "r²SCAN+rVV10": 0.71, "optB88-vdW": 0.63, "RPBE": 0.63}, {"member": "NiAl(100)", "rev-vdW-DF2": 0.58, "r²SCAN+rVV10": 0.68, "optB88-vdW": 0.51, "RPBE": 0.04}, {"member": "NiAl(110)", "note": "Ni(tmeda)(CH3)Cl* is 0.14 eV higher in rev-vdW-DF2 in the lowest pose found with no bond past the usual limit.", "rev-vdW-DF2": 0.18, "r²SCAN+rVV10": 0.11, "optB88-vdW": 0.22, "RPBE": 0.13}, {"member": "Ni₂Al₃(10-11)", "rev-vdW-DF2": -0.01, "r²SCAN+rVV10": 0.02, "optB88-vdW": 0.01, "RPBE": 0.32}], "agreement": {"margin": 0.05, "all methods but RPBE": {"on_each_member's_sign": {"agree": 3, "disagree": 0, "too_close_to_tell": 1}, "on_each_pair's_order": {"agree": 5, "disagree": 0, "too_close_to_tell": 1}}, "all methods": {"on_each_member's_sign": {"agree": 2, "disagree": 0, "too_close_to_tell": 2}, "on_each_pair's_order": {"agree": 2, "disagree": 3, "too_close_to_tell": 1}}, "r²SCAN+rVV10 against rev-vdW-DF2": {"on_each_member's_sign": {"agree": 3, "disagree": 0, "too_close_to_tell": 1}, "on_each_pair's_order": {"agree": 5, "disagree": 0, "too_close_to_tell": 1}, "mean_difference": 0.0475, "mean_absolute_difference_as_percent_of_the_mean_size": 24.4, "mean_absolute_difference_in_changes_between_members_as_percent_of_their_mean_size": 30.9}, "optB88-vdW against rev-vdW-DF2": {"on_each_member's_sign": {"agree": 3, "disagree": 0, "too_close_to_tell": 1}, "on_each_pair's_order": {"agree": 5, "disagree": 0, "too_close_to_tell": 1}, "mean_difference": 0.01, "mean_absolute_difference_as_percent_of_the_mean_size": 13.3, "mean_absolute_difference_in_changes_between_members_as_percent_of_their_mean_size": 17.5}, "RPBE against rev-vdW-DF2": {"on_each_member's_sign": {"agree": 2, "disagree": 0, "too_close_to_tell": 2}, "on_each_pair's_order": {"agree": 2, "disagree": 3, "too_close_to_tell": 1}, "mean_difference": -0.0525, "mean_absolute_difference_as_percent_of_the_mean_size": 71.9, "mean_absolute_difference_in_changes_between_members_as_percent_of_their_mean_size": 124.9}}}, {"quantity": "the barrier, as the rise from the reactants to the highest of them, the top and the products, in eV", "methods_and_checks": ["Plane-wave PAW DFT. rev-vdW-DF2 made the structures and vibrations, from starts that learned potentials proposed, and r²SCAN+rVV10, optB88-vdW and RPBE are single points on those structures. optB88-vdW is close kin to rev-vdW-DF2, so their agreement shows little, and RPBE has no dispersion, so it binds large fragments too weakly. A star marks what is adsorbed. Each fragment is alone in its cell on a clean face, where a film that grows is crowded and rough. Energies are electronic, with no zero-point energy unless they say so. Against 15 barriers of small molecules on Ru, Rh, Ir and NiAl, derived from measurements (three are those of functionals that match molecular beams, one of them RPBE), the mean absolute error was 0.41 eV (46% of the mean size) in rev-vdW-DF2, 0.50 (55%) in r²SCAN+rVV10, 0.35 (39%) in optB88-vdW and 0.16 (18%) in RPBE. On average rev-vdW-DF2 put the 7 from the gas 0.56 eV (77%) too low, the 5 splittings on the surface 0.29 eV (31%) too low and the 3 recombinations 0.28 eV (22%) too high. In rev-vdW-DF2, 29 differences between them of over 0.2 eV (0.87 on average) were 58% off, and 86% had the right sign. So rev-vdW-DF2 missed our pass mark (0.2 eV and 25%, with differences under 50% off and 85% right in sign). RPBE met it. Trends between faces are barely tested. No measured case had a halogen, a precursor or a large ligand, or was on Mo or a silicide. In all 26 whole reactions that were checked against tabulated enthalpies (of metal halides, carbonyls and RuO₄), all four methods put the way from the gaseous precursor to the film too far uphill, by a mean 1.6 to 1.9 eV a molecule (47% to 57% of the mean size). Their spread doesn't show this error, and how it's shared among the steps is unknown."], "members": [{"member": "NiAl(100)", "note": "On the lowest proposed path DFT couldn't converge this step's saddle, so the barrier is only an estimate, which may be too high or too low. ", "rev-vdW-DF2": 0.91, "r²SCAN+rVV10": 1.03, "optB88-vdW": 0.86, "RPBE": 1.06}, {"member": "NiAl(110)", "note": "On the lowest proposed path DFT couldn't converge this step's saddle, so the barrier is only an estimate, which may be too high or too low. Further bonds part past its top. Ni(tmeda)(CH3)Cl* is 0.14 eV higher in rev-vdW-DF2 in the lowest pose found with no bond past the usual limit. The minimum just before the top, with the reactants side by side, lies 0.12 eV below them apart, so the barrier from there is that much higher.", "r²SCAN+rVV10": 0.93, "optB88-vdW": 0.93, "RPBE": 1.54}, {"member": "Ni₂Al₃(10-11)", "rev-vdW-DF2": 1.12, "r²SCAN+rVV10": 1.26, "optB88-vdW": 1.07, "RPBE": 1.49}]}]}